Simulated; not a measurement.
{"formula": "EuB6", "space_group": "Pm-3m", "property": "the elastic constants, and the bulk, shear and Young's moduli", "method": {"name": "small strains, starting from the crystal as relaxed in vdW-DF2", "program": "VASP 6.6.1", "run_in": "vdW-DF2", "as_run": ["VASP strained the relaxed crystal, in vdW-DF2."], "in_general": "The cell is strained slightly along each independent direction, its atoms are relaxed, and the elastic constants are read from the stresses, in the ground state's own method and magnetic order. The moduli are Hill's means for a dense polycrystal at 0 K. They say how a perfect crystal gives at first, and nothing of when it yields or breaks. Our DFT code, VASP or ABINIT gives the forces and stresses, and our own scripts fit the constants to them. Outside our DFT code they also relax the atoms, and they correct VASP's stress for its cutoff."}, "notes": ["VASP strained the relaxed crystal, in vdW-DF2."], "values": {"bulk_modulus_in_GPa": 147, "shear_modulus_in_GPa": 107, "Young's_modulus_in_GPa": 259}, "structure": {"cell": {"a": 4.189}, "sites": [["Eu", "1a", 0, 0, 0], ["B", "6f", 0.2017, 0.5, 0.5]], "relaxed_in": "vdW-DF2", "starting_structure": "a measured one from the Crystallography Open Database"}, "notes_on_the_results": {"notes": ["Elastic constants in GPa (atoms relaxed under strains of about 2%): C₁₁ = 410, C₁₂ = 15.6, C₄₄ = 69.3.", "A polycrystal, by Hill's mean: bulk modulus 147 GPa, shear modulus 107 GPa, Young's modulus 259 GPa, Poisson's ratio 0.21."]}, "run_times": {"this_calculation": ["The learned potential PET-OMat, finite-difference Hessian to precondition DFT's relaxation, 3 runs (7 atoms): 10 to 12 s each on 4 vCPUs (AMD EPYC), summing to 33 s.", "VASP, vdW-DF2 relaxation in a fixed cell for the elastic constants, 3 runs (7 atoms, 16×16×16 k-mesh, spin-polarised): from 2.3 min (2 steps) to 16 min (3 steps) on 16 vCPUs (AMD EPYC), summing to 33 min.", "Together these used 8.9 vCPU-hours."]}}